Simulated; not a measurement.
{"formula": "YAgF4", "space_group": "P4/mmm", "property": "lattice thermal conductivity", "of": {"temperature_K": 300}, "method": {"name": "harmonic phonons by finite displacements in r²SCAN", "program": "Our DFT code for the forces and phonopy 4.13 for the interpolation, with our own scripts for the force constants and sums", "known_error": "In our tests of r²SCAN, 11 of 136 crystals with a measured structure had an imaginary mode, and in 7 crystals whose lowest mode was at 20i to 73i cm⁻¹, VASP's lay within 9 cm⁻¹ of it."}, "notes": ["The remaining notes are on the crystal's structure and ground state.", "r²SCAN puts Cu's and Ag's filled d levels too high, so such a compound's gap is typically 1 to 2 eV too narrow, and can close."], "caution": "Some of these results are doubtful; see the notes after them.", "values": {"conductivity_W_per_m_K": null}, "structure": {"cell": {"a": 3.817, "c": 5.851}, "sites": [["Ag", "1a", 0, 0, 0], ["Y", "1d", 0.5, 0.5, 0.5], ["F", "4i", 0, 0.5, 0.2852]], "relaxed_in": "r²SCAN", "starting_structure": "a calculated one, made by putting other elements into a structure from the Materials Project or the Crystallography Open Database and relaxing it with the learned potential PET-OMat"}, "ground_state": {"method": "r²SCAN", "program": "our DFT code", "energy_above_hull_meV_per_atom": 43, "magnetic_order": "none"}, "notes_on_the_results": {"notes": ["No conductivity was calculated, since the Boltzmann equation needs every phonon to be real.", "There are imaginary modes at 2 of the 10 wavevectors that were calculated. The lowest calculated mode is 63i cm⁻¹ at M. It has 100% of its kinetic energy on F, and moves the atoms mostly perpendicular to c. F moves furthest. So the crystal would distort at 0 K, unless zero-point motion prevents it. Heat can make such a structure stable, which harmonic phonons can't show.", "The remaining notes are on the crystal's structure and ground state.", "The crystal lies 43 meV per atom above another structure of this formula, one built by analogy with a form of KGdF₄, in space group Pnma."]}, "run_times": {"this_property": ["Our DFT code, r²SCAN single point, 20 runs: from 11 s (6 atoms, 256 k-points) to 35 s (12 atoms, 128 k-points) on 4 vCPUs (AMD EPYC), summing to 8.9 min.", "Our DFT code, r²SCAN single point, 17 runs (24 atoms, 64 k-points): 14 to 20 s each on 16 vCPUs (AMD EPYC), summing to 4.6 min.", "Our DFT code, r²SCAN DFPT permittivity and Born charges with their ground state (6 atoms, 100 k-points, further k-points of its own for the field's response): 23 s on 4 vCPUs (AMD EPYC).", "phonopy, phonon spectrum and thermal properties from given force constants (6 atoms): 2 s on 4 vCPUs (AMD EPYC).", "phonopy, phonon density of states from given force constants (6 atoms): 2 s on 4 vCPUs (AMD EPYC).", "Together these used 1.8 vCPU-hours."]}}